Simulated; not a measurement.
{"formula": "K2AgNiBr6", "space_group": "I4/m", "property": "Bader charges", "method": {"name": "r²SCAN+U+rVV10 (U = 2.4 eV on Ni), with Bader's analysis of the density", "program": "our DFT code", "known_error": "In our tests on over 100 crystals, our DFT code's and VASP's mean charges of an element differed by 0.01 e in the median, and by about 0.3 e at most, in perchlorates, where our DFT code's match a calculation with all the electrons."}, "notes": ["Sites are numbered by element in the order of the structure's list, and are given only where an element's atoms differ by 0.05 e or more.", "A Bader charge is not an oxidation state: in a salt it's usually smaller, and in an alloy it also counts how the atoms share the space.", "Our own script averages the atoms' charges, and gives any maximum of the density on a bond between two like atoms of a non-metal or metalloid to those atoms.", "Electrons between the atoms, as in an electride, count as an atom's unless the density has a maximum there.", "The remaining notes are on the crystal's structure and ground state.", "r²SCAN+U+rVV10 can choose the wrong magnetic order, or give one to a crystal that really has none.", "With a U, an order of the d orbitals can distort a crystal far more than it really does."], "caution": "The crystal's structure or ground state is in some doubt; see the notes after the results.", "structure": {"cell": {"a": 7.107, "c": 11.008}, "sites": [["K", "4d", 0, 0.5, 0.25], ["Ag", "2a", 0, 0, 0], ["Ni", "2b", 0, 0, 0.5], ["Br", "4e", 0, 0, 0.2719], ["Br", "8h", 0.1938, 0.3132, 0]], "relaxed_in": "r²SCAN+U+rVV10 (U = 2.4 eV on Ni)", "starting_structure": "a calculated one from the Open Quantum Materials Database"}, "values": {"mean_charges_e": {"K": 0.87, "Ag": 0.65, "Ni": 0.99, "Br": -0.56}, "charges_of_unlike_sites_e": {"Br1": -0.63, "Br2": -0.53}, "mean_basin_volumes_Å3": {"K": 22.2, "Ag": 17.8, "Ni": 11.1, "Br": 34.1}}, "ground_state": {"method": "r²SCAN+U+rVV10", "program": "our DFT code", "energy_above_hull_meV_per_atom": 42, "magnetic_order": "ferromagnetic", "kind_of_order_is_decided_in_this_method": false}, "notes_on_the_results": {"notes": ["The remaining notes are on the crystal's structure and ground state.", "The crystal's relaxation began in space group R-3 with 10 atoms in the primitive cell, and didn't keep that symmetry, though it ended within 0.03 Å of some that it had lacked.", "The magnetic order is undecided, since the lowest states are too close to rank with confidence.", "The crystal comes out as a metal with its U, which suits insulators: a U favours moments, and an order of charges or orbitals that would open a gap can be missed."]}, "run_times": {"this_property": ["Our DFT code, r²SCAN+U+rVV10 single point with Bader charges (20 atoms, 150 k-points, spin-polarised): 3.5 min on 16 vCPUs (Intel Xeon)."]}}